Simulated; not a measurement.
{"material": "CuPd(110) on BaWO₄(101) (scheelite structure)", "family": "metal films on oxides and halides", "design": {"metal": "CuPd(110)", "substrate": "BaWO4(101)"}, "interface": "CuPd(110) on BaWO₄(101) (scheelite structure)", "metal_structure": "caesium chloride", "model": "A clean film on a clean face, at 0 K. It is strained to a common cell with at least six of its atoms to a layer, and never to a smaller one or a multiple of that, even where the two lattices match, so it usually meets the face at many different sites. The work of adhesion is the work to part them, or twice the metal's surface energy if that is less. The contact angle follows from it by the Young–Dupré equation.", "method": "r²SCAN+rVV10 with PAW at 450 eV, in the DFT code. The learned potential PET-MAD searched for the face's reconstruction and the film's placing, and DFT relaxed the lowest that it found, with the ceramic's lower half held and the film's outer layers rigid. There is no dipole correction. Each material's crystal and surface energy, and an insulator's band edges, were calculated once beforehand, and aren't among this design's timed runs.", "check_against_measurements": {"summary": "The work of adhesion was compared with published wetting, mostly read at second hand (Harding 1970, Ogino 1973, Li 1992, Gladkikh 2015, and others). Nearly all is of liquid drops, whose works were divided by 0.78, the median ratio of the liquids' measured tensions to the calculated surface energies. On 46 pairs, changes were 0.73 J/m² off, against 0.84 for predicting none, but changes of substrate alone were no better than predicting none, and Fe, Co and Ni on silica came out about 1 J/m² too low. So the least change is supported only for a change of metal. A single contact angle, fitted to all pairs, does better, at 0.60. Pairs that reacted in the laboratory were left out, though some are allowed here, such as Ti on MgO. The angle was not scored, and the height and the barrier are unchecked. Three pairs that were found later, on Y₂O₃ and BaTiO₃, were missed by 0.4 to 0.6 J/m², and leave those figures nearly as they are. Only 16 of the listed crystals were compared, so the rest are unchecked, as are films of Sb, Bi and compounds.", "properties": {"work of adhesion": {"bar": "missed, with an error in a change of 0.73 J/m² where at most 0.45 was allowed, and 73% of signs right where 80% were needed", "least_change_taken_as_resolved": "0.8 J/m²"}}, "failed": {"a work of adhesion's change between two substrates": "an error in a change of 0.68 J/m², against a bar of 0.45 and 0.60 for predicting no change"}}, "warnings": ["There is no Hubbard U, and no spin unless the metal is a magnet, so electrons that pass to the oxide's cations are poorly described.", "The film is perfectly ordered, and none of its elements is let gather at a face. Its contact angle is only formal."], "work_of_adhesion_J_per_m2": 0.63, "work_to_part_J_per_m2": 0.63, "work_to_part_before_sides_relax_J_per_m2": 0.77, "work_to_part_by_PET_MAD_J_per_m2": 0.35, "given_back_as_sides_relax_J_per_m2": {"film": 0.05, "ceramic": 0.08}, "contact_angle_degrees": 133, "metal_surface_energy_J_per_m2": 1.95, "ceramic_surface_energy_mean_of_both_faces_J_per_m2": 0.69, "first_layer_above_highest_ceramic_atom_angstrom": 2.17, "first_layer_to_nearest_ceramic_atom": {"Cu–Ba": {"least_angstrom": 3.01, "mean_angstrom": 3.67, "film_atoms": 9, "film_atoms_near_the_least": 2, "near_means_within_angstrom": 0.35}, "Cu–O": {"least_angstrom": 2.07, "mean_angstrom": 3.0, "film_atoms": 9, "film_atoms_near_the_least": 2, "near_means_within_angstrom": 0.35}, "Cu–W": {"least_angstrom": 3.47, "mean_angstrom": 4.29, "film_atoms": 9, "film_atoms_near_the_least": 3, "near_means_within_angstrom": 0.35}, "Pd–Ba": {"least_angstrom": 2.86, "mean_angstrom": 3.64, "film_atoms": 9, "film_atoms_near_the_least": 1, "near_means_within_angstrom": 0.35}, "Pd–O": {"least_angstrom": 2.42, "mean_angstrom": 2.97, "film_atoms": 9, "film_atoms_near_the_least": 4, "near_means_within_angstrom": 0.35}, "Pd–W": {"least_angstrom": 3.64, "mean_angstrom": 4.21, "film_atoms": 9, "film_atoms_near_the_least": 6, "near_means_within_angstrom": 0.35}}, "in_the_top_angstrom_of_a_cell_of_the_bare_face": "3 O and 1 Ba", "area_angstrom2": 115.9, "film_principal_strains": [0.0535, -0.017], "angle_as_laid_between_film_shortest_in_plane_bond_and_face_shortest_repeat_degrees": 26.1, "k_mesh": [4, 2, 1], "electron_barrier_with_HSE06_edges_eV": 2.8, "ceramic_HSE06_gap_on_its_mesh_eV": 6.33, "barrier_range_over_the_middle_atoms_eV": 0.42, "barrier_definition": "The bulk's HSE06 conduction edge, lined up on the electrostatic potential at the slab's middle atoms, less the slab's r²SCAN+rVV10 Fermi level. The range is the span of those atoms' line-ups. That span is between single sites of a thin, relaxed slab, and isn't the mean's error. In 173 test designs the innermost atoms alone moved the mean by at most about 0.25 eV.", "bulk_HSE06_and_r2SCAN_edges_seconds_on_16_CPUs": 168, "crystals": ["BaWO₄ is indexed in I41/a, with a = 5.615 Å, c = 12.570 Å, as DFT relaxed it. It started from the Materials Project's entry mp-19048, which PET-MAD relaxed first.", "CuPd is indexed in Pm-3m, with a = 2.966 Å, as DFT relaxed it. It started from the Crystallography Open Database's entry 9008813, which PET-MAD relaxed first."], "structure_relaxed_by_PET_MAD": {"cell_angstrom": [[-5.314, 5.199, 0.0], [-11.675, -10.398, 0.0], [0.0, 0.0, 28.498]], "elements": ["Ba", "Ba", "Ba", "O", "O", "O", "O", "O", "O", "O", "O", "O", "W", "W", "W", "O", "O", "O", "O", "O", "O", "W", "W", "W", "O", "O", "O", "O", "O", "O", "O", "O", "O", "Ba", "Ba", "Ba", "Ba", "Ba", "Ba", "O", "O", "O", "O", "O", "O", "O", "O", "O", "W", "W", "W", "O", "O", "O", "O", "O", "O", "W", "W", "W", "O", "O", "O", "O", "O", "O", "O", "O", "O", "Ba", "Ba", "Ba", "Pd", "Pd", "Pd", "Pd", "Pd", "Pd", "Pd", "Pd", "Pd", "Cu", "Cu", "Cu", "Cu", "Cu", "Cu", "Cu", "Cu", "Cu", "Pd", "Pd", "Pd", "Pd", "Pd", "Pd", "Pd", "Pd", "Pd", "Cu", "Cu", "Cu", "Cu", "Cu", "Cu", "Cu", "Cu", "Cu", "Pd", "Pd", "Pd", "Pd", "Pd", "Pd", "Pd", "Pd", "Pd", "Cu", "Cu", "Cu", "Cu", "Cu", "Cu", "Cu", "Cu", "Cu", "Pd", "Pd", "Pd", "Pd", "Pd", "Pd", "Pd", "Pd", "Pd", "Cu", "Cu", "Cu", "Cu", "Cu", "Cu", "Cu", "Cu", "Cu"], "positions_angstrom": [[-8.976, -5.505, 5.621], [-16.41, -5.505, 5.621], [-6.856, -0.306, 5.621], [-9.397, -1.08, 5.5], [-11.517, -6.278, 5.5], [-1.963, -1.08, 5.5], [-12.181, -1.762, 5.849], [-14.301, -6.961, 5.849], [-4.746, -1.762, 5.849], [-14.353, -3.957, 6.377], [-4.798, 1.242, 6.377], [-6.919, -3.957, 6.377], [-10.581, -1.795, 6.611], [-12.701, -6.994, 6.611], [-3.146, -1.795, 6.611], [-10.093, -3.506, 6.879], [-12.213, -8.705, 6.879], [-7.972, 1.693, 6.879], [-9.606, -6.753, 7.792], [-5.365, 3.645, 7.792], [-7.485, -1.554, 7.792], [-14.335, -3.237, 7.989], [-4.781, 1.962, 7.989], [-6.901, -3.237, 7.989], [-10.613, -0.937, 8.184], [-12.734, -6.136, 8.184], [-3.179, -0.937, 8.184], [-12.713, -3.154, 8.727], [-3.159, 2.045, 8.727], [-5.279, -3.154, 8.727], [-15.404, -4.208, 9.04], [-5.85, 0.991, 9.04], [-7.97, -4.208, 9.04], [-10.627, -4.761, 9.259], [-1.073, 0.438, 9.259], [-8.507, 0.438, 9.259], [-12.125, -1.088, 10.499], [-14.255, -6.286, 10.524], [-4.704, -1.073, 10.464], [-9.484, -6.633, 10.978], [-5.259, 3.743, 10.912], [-7.421, -1.42, 11.022], [-10.078, -2.738, 10.952], [-12.151, -7.887, 11.0], [-7.932, 2.489, 10.935], [-12.252, -4.981, 12.118], [-2.717, 0.229, 11.873], [-10.072, 0.187, 11.932], [-8.508, -2.613, 11.797], [-10.57, -7.78, 11.826], [-6.354, 2.606, 11.764], [-15.188, -4.22, 11.953], [-5.666, 0.966, 11.917], [-7.782, -4.236, 11.884], [-12.586, -2.299, 13.064], [-3.166, 2.861, 12.967], [-5.158, -2.299, 12.863], [-12.411, -3.993, 13.579], [-2.924, 1.142, 13.391], [-4.888, -3.981, 13.383], [-8.692, -2.182, 13.496], [-10.702, -7.248, 13.499], [-6.516, 3.167, 13.42], [-10.954, -4.174, 14.619], [-13.126, -9.401, 14.373], [-8.705, 1.129, 14.351], [-13.788, -4.445, 14.652], [-4.251, 0.58, 14.457], [-6.22, -4.433, 14.485], [-8.688, -5.47, 14.051], [-16.217, -5.534, 14.048], [-6.639, -0.411, 13.973], [-14.176, 2.542, 16.768], [-12.104, -2.103, 16.798], [-18.107, -1.008, 16.819], [-15.048, -1.537, 16.864], [-15.951, -5.672, 16.957], [-21.943, -4.462, 16.697], [-18.878, -5.033, 16.752], [-19.85, -9.111, 16.654], [-11.198, 1.919, 16.702], [-10.113, -0.432, 16.842], [-13.112, 0.223, 16.993], [-14.047, -3.92, 16.605], [-16.151, 0.825, 16.646], [-16.959, -3.287, 16.843], [-17.877, -7.422, 16.797], [-20.053, -2.716, 16.834], [-20.878, -6.777, 16.821], [-23.934, -6.158, 16.968], [-8.549, -0.689, 18.874], [-11.549, -0.101, 18.906], [-12.42, -4.153, 18.764], [-14.75, 0.495, 18.844], [-15.4, -3.604, 18.825], [-16.318, -7.677, 18.857], [-18.537, -3.028, 18.855], [-19.357, -7.08, 18.84], [-22.391, -6.488, 18.874], [-10.485, -2.413, 18.781], [-13.516, -1.804, 18.877], [-14.316, -5.932, 18.866], [-16.618, -1.299, 18.858], [-17.461, -5.327, 18.896], [-18.256, -9.391, 18.729], [-20.459, -4.762, 18.8], [-21.303, -8.779, 18.776], [-12.7, 2.196, 18.825], [-14.239, 2.475, 20.901], [-11.994, -2.146, 20.901], [-18.13, -0.991, 20.901], [-15.062, -1.568, 20.901], [-15.885, -5.612, 20.901], [-22.022, -4.457, 20.901], [-18.954, -5.034, 20.901], [-19.777, -9.078, 20.901], [-11.17, 1.898, 20.901], [-10.048, -0.413, 20.901], [-13.116, 0.165, 20.901], [-13.939, -3.879, 20.901], [-16.184, 0.742, 20.901], [-17.008, -3.301, 20.901], [-17.831, -7.345, 20.901], [-20.076, -2.724, 20.901], [-20.899, -6.767, 20.901], [-23.968, -6.19, 20.901], [-8.514, -0.702, 22.998], [-11.582, -0.124, 22.998], [-12.405, -4.168, 22.998], [-14.65, 0.454, 22.998], [-15.474, -3.59, 22.998], [-16.297, -7.634, 22.998], [-18.542, -3.012, 22.998], [-19.365, -7.056, 22.998], [-22.434, -6.478, 22.998], [-10.459, -2.435, 22.998], [-13.528, -1.857, 22.998], [-14.351, -5.901, 22.998], [-16.596, -1.279, 22.998], [-17.419, -5.323, 22.998], [-18.242, -9.367, 22.998], [-20.488, -4.745, 22.998], [-21.311, -8.789, 22.998], [-12.704, 2.187, 22.998]]}, "structure_relaxed_by_DFT": {"cell_angstrom": [[-5.314, 5.199, 0.0], [-11.675, -10.398, 0.0], [0.0, 0.0, 28.498]], "elements": ["Ba", "Ba", "Ba", "O", "O", "O", "O", "O", "O", "O", "O", "O", "W", "W", "W", "O", "O", "O", "O", "O", "O", "W", "W", "W", "O", "O", "O", "O", "O", "O", "O", "O", "O", "Ba", "Ba", "Ba", "Ba", "Ba", "Ba", "O", "O", "O", "O", "O", "O", "O", "O", "O", "W", "W", "W", "O", "O", "O", "O", "O", "O", "W", "W", "W", "O", "O", "O", "O", "O", "O", "O", "O", "O", "Ba", "Ba", "Ba", "Pd", "Pd", "Pd", "Pd", "Pd", "Pd", "Pd", "Pd", "Pd", "Cu", "Cu", "Cu", "Cu", "Cu", "Cu", "Cu", "Cu", "Cu", "Pd", "Pd", "Pd", "Pd", "Pd", "Pd", "Pd", "Pd", "Pd", "Cu", "Cu", "Cu", "Cu", "Cu", "Cu", "Cu", "Cu", "Cu", "Pd", "Pd", "Pd", "Pd", "Pd", "Pd", "Pd", "Pd", "Pd", "Cu", "Cu", "Cu", "Cu", "Cu", "Cu", "Cu", "Cu", "Cu", "Pd", "Pd", "Pd", "Pd", "Pd", "Pd", "Pd", "Pd", "Pd", "Cu", "Cu", "Cu", "Cu", "Cu", "Cu", "Cu", "Cu", "Cu"], "positions_angstrom": [[-8.976, -5.505, 5.621], [-16.41, -5.505, 5.621], [-6.856, -0.306, 5.621], [-9.397, -1.08, 5.5], [-11.517, -6.278, 5.5], [-1.963, -1.08, 5.5], [-12.181, -1.762, 5.849], [-14.301, -6.961, 5.849], [-4.746, -1.762, 5.849], [-14.353, -3.957, 6.377], [-4.798, 1.242, 6.377], [-6.919, -3.957, 6.377], [-10.581, -1.795, 6.611], [-12.701, -6.994, 6.611], [-3.146, -1.795, 6.611], [-10.093, -3.506, 6.879], [-12.213, -8.705, 6.879], [-7.972, 1.693, 6.879], [-9.606, -6.753, 7.792], [-5.365, 3.645, 7.792], [-7.485, -1.554, 7.792], [-14.335, -3.237, 7.989], [-4.781, 1.962, 7.989], [-6.901, -3.237, 7.989], [-10.613, -0.937, 8.184], [-12.734, -6.136, 8.184], [-3.179, -0.937, 8.184], [-12.713, -3.154, 8.727], [-3.159, 2.045, 8.727], [-5.279, -3.154, 8.727], [-15.404, -4.208, 9.04], [-5.85, 0.991, 9.04], [-7.97, -4.208, 9.04], [-10.627, -4.761, 9.259], [-1.073, 0.438, 9.259], [-8.507, 0.438, 9.259], [-12.126, -1.101, 10.505], [-14.264, -6.285, 10.532], [-4.704, -1.074, 10.467], [-9.481, -6.674, 10.897], [-5.267, 3.702, 10.842], [-7.397, -1.466, 10.946], [-10.078, -2.754, 10.946], [-12.165, -7.878, 11.002], [-7.945, 2.478, 10.952], [-12.246, -4.963, 12.04], [-2.695, 0.258, 11.749], [-10.013, 0.173, 11.79], [-8.493, -2.622, 11.766], [-10.57, -7.773, 11.806], [-6.353, 2.605, 11.758], [-15.204, -4.218, 11.95], [-5.67, 0.965, 11.927], [-7.78, -4.25, 11.875], [-12.584, -2.29, 13.016], [-3.21, 2.864, 12.906], [-5.16, -2.348, 12.816], [-12.383, -3.987, 13.52], [-2.886, 1.146, 13.293], [-4.819, -4.037, 13.281], [-8.667, -2.15, 13.453], [-10.675, -7.183, 13.459], [-6.507, 3.226, 13.393], [-10.915, -4.165, 14.54], [-13.047, -9.334, 14.209], [-8.615, 1.092, 14.217], [-13.758, -4.442, 14.59], [-4.172, 0.511, 14.366], [-6.118, -4.579, 14.368], [-8.641, -5.471, 14.073], [-16.184, -5.534, 14.062], [-6.575, -0.473, 13.986], [-14.165, 2.535, 16.74], [-12.102, -2.105, 16.764], [-18.086, -1.024, 16.772], [-15.052, -1.552, 16.819], [-15.94, -5.685, 16.906], [-21.906, -4.463, 16.652], [-18.89, -5.05, 16.728], [-19.863, -9.124, 16.607], [-11.194, 1.916, 16.682], [-10.12, -0.446, 16.775], [-13.118, 0.214, 16.956], [-14.018, -3.932, 16.576], [-16.154, 0.825, 16.604], [-16.957, -3.309, 16.802], [-17.877, -7.432, 16.766], [-20.028, -2.721, 16.822], [-20.872, -6.789, 16.777], [-23.926, -6.156, 16.934], [-8.554, -0.684, 18.804], [-11.54, -0.102, 18.837], [-12.415, -4.156, 18.713], [-14.749, 0.494, 18.786], [-15.402, -3.609, 18.771], [-16.318, -7.682, 18.799], [-18.521, -3.032, 18.808], [-19.36, -7.083, 18.784], [-22.379, -6.484, 18.813], [-10.479, -2.413, 18.738], [-13.517, -1.803, 18.824], [-14.31, -5.937, 18.806], [-16.612, -1.301, 18.809], [-17.453, -5.333, 18.836], [-18.251, -9.393, 18.672], [-20.456, -4.757, 18.761], [-21.296, -8.778, 18.733], [-12.696, 2.2, 18.782], [-14.237, 2.473, 20.825], [-11.992, -2.148, 20.825], [-18.129, -0.993, 20.825], [-15.06, -1.571, 20.825], [-15.883, -5.614, 20.825], [-22.02, -4.459, 20.825], [-18.952, -5.037, 20.825], [-19.775, -9.08, 20.825], [-11.169, 1.895, 20.825], [-10.046, -0.416, 20.825], [-13.114, 0.162, 20.825], [-13.937, -3.882, 20.825], [-16.183, 0.74, 20.825], [-17.006, -3.304, 20.825], [-17.829, -7.348, 20.825], [-20.074, -2.726, 20.825], [-20.898, -6.77, 20.825], [-23.966, -6.192, 20.825], [-8.512, -0.704, 22.922], [-11.58, -0.127, 22.922], [-12.403, -4.17, 22.922], [-14.649, 0.451, 22.922], [-15.472, -3.593, 22.922], [-16.295, -7.636, 22.922], [-18.54, -3.015, 22.922], [-19.363, -7.059, 22.922], [-22.432, -6.481, 22.922], [-10.457, -2.437, 22.922], [-13.526, -1.86, 22.922], [-14.349, -5.903, 22.922], [-16.594, -1.282, 22.922], [-17.418, -5.326, 22.922], [-18.241, -9.369, 22.922], [-20.486, -4.748, 22.922], [-21.309, -8.792, 22.922], [-12.703, 2.184, 22.922]]}, "notes_on_the_results": {"warnings": ["The ceramic's top, from which the height is taken, is at its highest O, and 0.31 Å above the bare face's. Of the atoms in its outer 1 Å, 4 of 9 O have risen by 0.30 to 0.62 Å, 3 of 3 W have risen by 0.12 to 0.36 Å and 1 of 3 Ba has sunk by 0.15 Å. The rest have kept their heights within 0.1 Å."]}, "run_times": ["search of a film's placings with PET-MAD (144 atoms): 238 s on 16 vCPUs (AMD EPYC).", "r²SCAN+rVV10 relaxation of a slab, 5 runs (72 to 144 atoms): 117 to 747 s each on 16 vCPUs (AMD EPYC, Intel Xeon).", "r²SCAN+rVV10 levels of a slab (144 atoms): 244 s on 16 vCPUs (AMD EPYC)."]}